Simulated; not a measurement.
{"formula": "Pd3Zn", "space_group": "P6_3/mmc", "property": "orbital make-up of the electronic states", "method": {"name": "r²SCAN, with Löwdin's projections of the states", "program": "our DFT code", "known_error": "In our tests on 61 crystals, our DFT code and VASP agreed within 0.05 eV on a centre and 1 point on a share nine times in ten, but another choice of orbitals often changes a share by 10 to 60% of itself, and typically moves a centre by 0.1 eV, or by 0.3 for an early metal's d and 0.7 for a metal's p."}, "notes": ["Our DFT code projects the states on free atoms' orbitals, made orthogonal by Löwdin's method, and our own script averages over energy, so counts and shares are approximate.", "A shell's centre is the mean energy of the middle 80% of its filled states, over all its element's atoms, and its marks are the means around their 10% and 90% points. Its count includes its share of the bonds, so a formally empty shell has one too.", "In our tests against measurement (in arXiv:1505.05245 and arXiv:2007.11150), r²SCAN put the d states of Zn and Cd 1.6 to 3.2 eV too high.", "Energies are from the Fermi level, and states are counted down to −12 eV, or −17 for Zn 3d. A shell may have gaps between its marks, so its centre is a mean and needn't be a level. Weight in a distant band can pull a mark far out, and the centre too.", "Densities of states are of both spins, and are converged to about 5%, except beside narrow peaks and in dips. Those at the Fermi level are averaged over about 0.1 eV, so beside a steep edge they take in its tail.", "The rest of the states lies in shells that aren't named, such as most elements' outer s, or in no orbital, as between the atoms. Most metals' empty p shells aren't projected on, so their neighbours' counts and shares take in part of that weight."], "structure": {"cell": {"a": 5.488, "c": 4.466}, "sites": [["Pd", "6h", 0.8316, 0.6632, 0.25], ["Zn", "2c", "1/3", "2/3", 0.25]], "relaxed_in": "r²SCAN", "starting_structure": "a calculated one from the Materials Project"}, "values": {"filled_shells": {"Pd 4d": {"electrons_per_atom": 9.4, "centre_eV": -2.59, "lower_mark_eV": -4.6, "upper_mark_eV": -0.7}, "Zn 3d": {"electrons_per_atom": 10.0, "centre_eV": -7.03, "lower_mark_eV": -7.2, "upper_mark_eV": -6.4}}, "states_at_the_fermi_level_per_eV_per_atom": 1.15, "mean_states_per_eV_per_atom_in_ranges_from_the_fermi_level": {"−1.5 to 0 eV": 1.41, "−0.3 to 0 eV": 1.16, "0 to 0.3 eV": 0.64, "0 to 1.5 eV": 0.32}, "shares_at_the_fermi_level_percent": {"Pd 4d": 85, "the rest": 15}, "states_at_the_fermi_level_per_eV_per_atom_of_its_element": {"Pd 4d": 1.3, "Zn 3d": 0.012}}, "ground_state": {"method": "r²SCAN", "program": "our DFT code", "energy_above_hull_meV_per_atom": 43, "magnetic_order": "none"}, "notes_on_the_results": {"notes": ["Within 1.5 eV of the Fermi level the density of states, per eV and atom and averaged over about 0.1 eV, is highest (2.53) at −1.05 eV. It stays above half of that from −2.78 to −0.83 eV, which reaches beyond those 1.5 eV. Within 1.5 eV of the Fermi level it is lowest (0.19) at +1.20 eV.", "The remaining notes are on the crystal's structure and ground state.", "Another structure of this formula, one from the Materials Project in space group I4/mmm, lies 20 meV per atom below the crystal."]}, "run_times": {"this_property": ["Our DFT code, r²SCAN single point with density of states (8 atoms, 8×8×8 k-mesh, 2,940-point k-mesh for the density of states): 58 s on 4 vCPUs (Intel Xeon)."]}}